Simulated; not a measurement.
{"formula": "MgSc2HfO6", "space_group": "R3", "property": "band gap", "method": {"name": "HSE06, without phonons or spin–orbit coupling, but for the values that name the coupling", "program": "dft"}, "notes": ["HSE06's band edges were sought on its k-mesh, at points where the ground state's bands lie at or near their edges, and where its own levels pointed to a narrower gap. So a place that symmetry doesn't fix is usually taken from those bands, and is only rough.", "The change that spin–orbit coupling makes to the gap is from HSE06 made self-consistent with it.", "Coordinates of k are in the reciprocal axes of the conventional cell."], "values": {"band_gap_eV": 6.38, "gap_type": "indirect", "valence_top_at": "Γ", "conduction_bottom_at": "near k = (0.18, 0.35, 0.31)", "least_direct_gap_eV": 6.45, "least_direct_gap_at": "near k = (0.26, 0.28, 0.3)", "band_gap_with_spin_orbit_eV": 6.34, "least_direct_gap_with_spin_orbit_eV": 6.41}, "structure": {"cell": {"a": 5.311, "c": 14.216}, "sites": [["Mg", "3a", 0, 0, 0], ["Sc", "3a", 0, 0, 0.2129], ["Sc", "3a", 0, 0, 0.7102], ["Hf", "3a", 0, 0, 0.5005], ["O", "9b", 0.0061, 0.3057, 0.1057], ["O", "9b", 0.0371, 0.6669, 0.2709]], "relaxed_in": "r²SCAN", "starting_structure": "a calculated one from the Alexandria database"}, "ground_state": {"method": "r²SCAN", "program": "dft", "energy_above_hull_meV_per_atom": 49, "band_gap_eV": 5.13, "band_gap_with_spin_orbit_eV": 5.09, "magnetic_order": "none"}, "notes_on_the_results": {"on_the_method": {"known_error": "In our tests on 19 crystals other than halides to which it gave over 6 eV, HSE06 missed the measured gap, mostly an edge of absorption, by 0.65 eV on average, and was usually too narrow."}}, "run_times": {"this_property": ["HSE06 single point with band energies, 2 runs (10 atoms, 50 k-points): 19 s (bands at 6 k-points) and 22 s (bands at 3 k-points) on 16 vCPUs (AMD EPYC).", "HSE06+SOC single point with band energies (10 atoms, 50 k-points, bands at 3 k-points): 86 s on 16 vCPUs (AMD EPYC).", "Together these used 34 vCPU-minutes."]}}